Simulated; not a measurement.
{"formula": "La8Co2Rh3", "space_group": "C2/m", "property": "Bader charges", "method": {"name": "r²SCAN, with Bader's analysis of the density", "program": "our DFT code", "known_error": "In our tests on over 100 crystals, our DFT code's and VASP's mean charges of an element differed by 0.01 e in the median, and by about 0.3 e at most, in perchlorates, where our DFT code's match a calculation with all the electrons."}, "notes": ["Sites are numbered by element in the order of the structure's list, and are given only where an element's atoms differ by 0.05 e or more.", "A Bader charge is not an oxidation state: in a salt it's usually smaller, and in an alloy it also counts how the atoms share the space.", "Our own script averages the atoms' charges, and gives any maximum of the density on a bond between two like atoms of a non-metal or metalloid to those atoms.", "Electrons between the atoms, as in an electride, count as an atom's unless the density has a maximum there.", "The remaining notes are on the crystal's structure and ground state.", "r²SCAN puts the magnetic metals Cr, Fe and Co too low in energy beside many of their compounds, so one that has been made can seem unstable, most of all where that element is among its competing phases."], "structure": {"cell": {"a": 12.901, "b": 8.327, "c": 7.077, "beta": 90.93}, "sites": [["La", "4i", 0.1137, 0, 0.3365], ["La", "4i", 0.386, 0, 0.6875], ["La", "8j", 0.1362, 0.2533, 0.8407], ["Co", "4i", 0.2287, 0, 0.987], ["Rh", "2a", 0, 0, 0], ["Rh", "4h", 0, 0.2628, 0.5]], "relaxed_in": "r²SCAN", "starting_structure": "a calculated one from the Alexandria database"}, "values": {"mean_charges_e": {"La": 1.01, "Co": -1.48, "Rh": -1.7}, "charges_of_unlike_sites_e": {"La1": 1.1, "La2": 0.92, "La3": 1.0, "Rh1": -1.46, "Rh2": -1.82}, "mean_basin_volumes_Å3": {"La": 29.4, "Co": 25.7, "Rh": 31.2}}, "ground_state": {"method": "r²SCAN", "program": "our DFT code", "energy_above_hull_meV_per_atom": 87, "magnetic_order": "none"}, "run_times": {"this_property": ["Our DFT code, r²SCAN single point with Bader charges (13 atoms, 240 k-points): 54 s on 16 vCPUs (Intel Xeon)."]}}